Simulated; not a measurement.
{"formula": "NbTe2", "space_group": "P-3m1", "property": "a calculation that gave no result", "of": {"calculation": "the phonons' Boltzmann equation", "settings": {"functional": "r2SCAN", "temperature": 300, "grain": 100}}, "method": {"name": "the phonons' Boltzmann equation, for the crystal as relaxed in r²SCAN+rVV10", "program": "dft"}, "notes": ["The remaining notes are on the crystal's structure and ground state.", "A real form can lie above another if it is made at high pressure or temperature. DFT can also misrank two forms, as r²SCAN puts rutile above anatase, and hcp Co above bcc."], "caution": "The crystal's structure or ground state is in some doubt; see the notes after the results.", "structure": {"cell": {"a": 3.696, "c": 6.895}, "sites": [["Nb", "1a", 0, 0, 0], ["Te", "2d", "1/3", "2/3", 0.263]], "relaxed_in": "r²SCAN+rVV10", "starting_structure": "a calculated one from the Materials Project"}, "ground_state": {"method": "r²SCAN+rVV10", "program": "dft", "energy_above_hull_meV_per_atom": 33, "magnetic_order": "antiferromagnetic", "kind_of_order_is_decided_in_this_method": false}, "notes_on_the_results": {"notes": ["The conductivity isn't settled, since in 2 of the first 2 pairs of displaced supercells the electrons settled with other magnetic moments than the crystal's at rest. The supercells have other k-points and another smearing than the ground state, which can change a metal's moments too.", "The remaining notes are on the crystal's structure and ground state.", "The crystal lies 33 meV per atom above another structure of this formula, a measured one (COD 2310357) in space group C2/m.", "The magnetic order is undecided, since the lowest states are too close to rank with confidence. Only some starts reach its moments, and DFT often gives such a metal moments that the real one lacks, so this one's may not be real."]}, "run_times": {"this_calculation": ["Drawing of randomly displaced supercells: 1 s on 4 vCPUs (AMD EPYC).", "r²SCAN+rVV10 single point, 4 runs (spin-polarised): from 30 s (18 atoms, 32 k-points) to 71 s (30 atoms, 24 k-points) on 16 vCPUs (AMD EPYC), summing to 3.3 min.", "Together these used 52 vCPU-minutes."]}}